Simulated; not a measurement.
{"formula": "Sc2TiZnC", "space_group": "P4/mmm", "property": "relaxed structure and formation energy", "method": {"name": "r²SCAN", "program": "dft", "known_error": "On alloys and other crystals with few anions or none in our tests, it missed measured formation enthalpies by 0.05 eV per atom and volumes by 1.5% on average. Its competing phases and elements may have used any of our builds. Put on one zero, their energies agreed within 0.13 meV per atom in nine of ten, but about one magnetic run in fifty ended in another state."}, "notes": ["A learned potential took the relaxation's first steps, and DFT finished it. No distortion of lower symmetry was looked for, except any that an order of spins or orbitals brings, so the crystal may be unstable against one.", "The hull is built from a list of measured and predicted phases of these elements, in the same method. Most of those were relaxed by a learned potential and then loosely by DFT, which in a few left the potential's cell as it was.", "In our tests the cohesive energies of 22 transition metals missed by 0.4 eV per atom on average, and a compound carries its elements' errors in proportion.", "The states at the Fermi level are averaged over about 0.1 eV.", "Our list of phases has no other structure of this formula, so none was compared."], "caution": "Some of these results are doubtful; see the notes after them.", "structure": {"cell": {"a": 4.474, "c": 4.185}, "sites": [["Sc", "2e", 0, 0.5, 0.5], ["Ti", "1a", 0, 0, 0], ["Zn", "1c", 0.5, 0.5, 0], ["C", "1b", 0, 0, 0.5]], "relaxed_in": "r²SCAN", "before_relaxation": {"source": "a calculated one from the Alexandria database", "space_group": "P4/mmm", "cell": {"a": 4.493, "c": 4.199}, "sites": [["Sc", "2e", 0, 0.5, 0.5], ["Ti", "1a", 0, 0, 0], ["Zn", "1c", 0.5, 0.5, 0], ["C", "1b", 0, 0, 0.5]]}}, "values": {"formation_energy_eV_per_atom": -0.513, "energy_above_hull_meV_per_atom": 81, "cohesive_energy_eV_per_atom": 4.88, "band_gap_eV": 0.0, "states_at_fermi_level_per_eV_per_atom": 0.43, "unenhanced_sommerfeld_coefficient_mJ_per_K2_per_mol_of_atoms": 1.01, "density_g_per_cm3": 4.27, "volume_Å3_per_atom": 16.75, "magnetic_order": "antiferromagnetic", "kind_of_order_is_decided_in_this_method": true, "net_moment_μB_per_formula_unit": 0.0, "dimensions_of_bonding": 3, "is_polar": false, "nearest_neighbours_Å": {"Ti–C": 2.09, "Sc–C": 2.24, "Sc–Zn": 3.06}, "neighbours": {"Sc": "2 C at 2.24 Å (180° apart), 4 Ti at 3.06 Å, 4 Zn at 3.06 Å and 4 Sc at 3.16 Å", "Ti": "2 C at 2.09 Å (180° apart), 8 Sc at 3.06 Å and 4 Zn at 3.16 Å", "Zn": "8 Sc at 3.06 Å and 4 Ti at 3.16 Å [cuboctahedron]", "C": "2 Ti at 2.09 Å and 4 Sc at 2.24 Å [CTi₂Sc₄ octahedron]"}, "lowest_mixture_of_other_formulas": [{"formula": "Sc2Zn", "space_group": "Pnma", "share_of_atoms": 0.4, "formation_energy_eV_per_atom": -0.295, "structure_is_from": "OQMD"}, {"formula": "Ti6C5", "space_group": "C2/m", "share_of_atoms": 0.367, "formation_energy_eV_per_atom": -0.984, "structure_is_from": "Alexandria"}, {"formula": "Sc3ZnC", "space_group": "Imma", "share_of_atoms": 0.167, "formation_energy_eV_per_atom": -0.528, "structure_is_from": "OQMD"}, {"formula": "ScZn", "space_group": "Pm-3m", "share_of_atoms": 0.067, "formation_energy_eV_per_atom": -0.407, "structure_is_from": "the Materials Project"}], "energy_above_that_mixture_meV_per_atom": 81}, "notes_on_the_results": {"notes": ["The formation energy is relative to hcp Sc (ferromagnetic in r²SCAN, unlike the real metal; the moments lower that metal by about 40 meV per Sc atom), ω-Ti (lower in r²SCAN than its usual form), hcp Zn and graphite.", "Only some starts reach its moments, and DFT often gives such a metal moments that the real one lacks, so this one's may not be real."]}, "run_times": {"relaxation_and_ground_state": ["The learned potential PET-MAD, first guess at the structure, which DFT may not use (5 atoms): 16 s on 4 vCPUs (AMD EPYC).", "r²SCAN single point, 13 runs: from 4 s (5 atoms, 384 k-points, light settings) to 26 s (10 atoms, 512 k-points, spin-polarised) on 4 vCPUs, summing to 3.0 min.", "r²SCAN relaxation (5 atoms, 432 k-points, 5 steps): 11 s on 4 vCPUs (Intel Xeon).", "r²SCAN relaxation (10 atoms, 512 k-points, spin-polarised, 4 steps): 13 s on 16 vCPUs (AMD EPYC).", "r²SCAN single point with band energies (10 atoms, 512 k-points, bands at 153 k-points, spin-polarised): 19 s on 16 vCPUs (AMD EPYC).", "Together these used 22 vCPU-minutes."]}}